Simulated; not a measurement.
{"material": "amorphous SiO₂/largely crystalline HfO₂ with an oxide layer of 75% B and 25% Lu", "family": "dipole layers between amorphous silica and largely crystalline hafnia", "design": {"dopant": "Lu", "codopant": "B", "share": 75}, "added_cations_1e14_per_cm2": {"B": 5.44, "Lu": 1.81}, "method": "Learned potentials made this structure. NEP89 quenched the two films, and PET-MAD relaxed them, and then, with every mass set to 25 u, melted the middle of the stack at 5000 K, held it at 3200 K for 4.5 ps, cooled it to 1400 K in 9 ps and then to 100 K, and relaxed it. r²SCAN at 500 eV (PAW, Γ point, dipole correction) then relaxed it for up to 12 steps, towards 0.12 eV/Å. Atoms tagged 0 stayed where the potentials put them, and those tagged 2 moved as one body. The undoped stacks' and crystalline oxides' values were calculated beforehand in the DFT code, with the same PAW files. A threshold shift is the vacuum step of a blank, which is the same stack with a layer of HfO₂, less this stack's.", "check_against_measurements": "This method missed its check: for six elements, differences between mean shifts were 0.32 V off, where 0.25 was allowed and predicting no change gives 0.44. That supports a large change's direction, and not its size. The other quantities are unchecked. No measured shift was compared for B. No measured shift was compared for Lu.", "limits": "There is no silicon channel, gate metal or fixed charge, and the layer was put at the interface by hand. The potentials have no explicit long-range electrostatics. PET-MAD's energies favour large dipoles more than r²SCAN's do, so it probably exaggerates differences between layers. The slab's free faces can set its gap. The melt's height is fixed by an assumed volume for each oxide, which the added thickness mostly repeats.", "note": "This is one small glass. Its step scatters from glass to glass by 0.6 to 1.2 V, depending on the layer, so only the mean of many is a prediction. A state's shares are as the DFT code divides it among the atoms, and another division would give other shares.", "zero_of_the_shifts": "The blank only adds HfO₂ to HfO₂, which should shift nothing, yet its vacuum step lies 0.26 ± 0.05 V from that of the stack with no layer, for an unknown cause. So the zero of these shifts is unsure by about that much, and those from the blank were mostly more negative than the measured ones. This layer's mean shift is negative from the blank and positive from the stack with no layer, so the calculation doesn't show which way it moves a threshold.", "threshold_shift_of_all_cells_V": {"mean": -0.133, "standard_error": 0.079, "cells": 128, "mean_from_the_stack_with_no_layer": 0.132}, "r2SCAN": {"vacuum_step_hafnia_less_silica_eV": -0.502, "slab_gap_eV": 4.043, "highest_filled_state_shares": {"O": 0.96, "Si": 0.0, "Hf": 0.04, "Lu": 0.0, "B": 0.0}, "lowest_empty_state_shares": {"O": 0.38, "Si": 0.0, "Hf": 0.6, "Lu": 0.0, "B": 0.02}, "threshold_shift_V": -0.272, "largest_force_left_eV_per_angstrom": 0.117, "dopants": {"B": {"effective_coordination_number": 3.02, "oxygen_bond_angstrom": 1.388, "share_of_its_oxygens_on_Si": 0.18, "share_of_its_oxygens_on_Hf": 0.76}, "Lu": {"effective_coordination_number": 4.47, "oxygen_bond_angstrom": 2.138, "share_of_its_oxygens_on_Si": 0.4, "share_of_its_oxygens_on_Hf": 0.7}}, "Si_O_Si_bridges": 43, "oxygens_on_one_Si": 10, "O_O_bonds": 0}, "structure_from_the_learned_potentials": {"cell_angstrom": [10.5, 10.5, 29.0], "elements": "O O O O O O Si O O O O Si O Si O O O O O O Si Si O O O Si O O Si Si O O Si O O O Si Si O O O Si O Si O Si O O O O O Si Si Si O O Si Si O Si O Si O Si O O O Si O O O Si O O O Hf O O O Hf Hf Hf O O O Hf Hf O O O O O O O O O O O Hf O O Hf O Hf O Hf O O Hf Hf O O Hf O O Hf Hf Hf O O O O O Hf Hf Hf O O O O O O Hf O O O Hf Hf O O Hf Hf O O O O Lu B B B O O Lu B O O O O O B B O O O", "tags": "10001101011011010100010001101011110100110100101110011000110110110010001012112222121121221212222111111221211221212112211222212111121221121112221211111111111111111111", "positions_angstrom": [[7.375, 4.446, 16.681], [0.661, 9.747, 8.415], [6.392, 0.08, 6.15], [7.056, 6.276, 8.04], [9.333, 1.554, 12.142], [6.562, 4.538, 9.974], [3.548, 4.322, 8.661], [0.789, 0.714, 13.494], [1.014, 5.761, 5.792], [2.327, 8.599, 10.386], [6.186, 9.505, 13.5], [2.032, 4.522, 6.091], [3.611, 6.828, 11.972], [6.812, 9.492, 10.197], [0.21, 8.219, 6.297], [8.803, 2.39, 9.751], [8.786, 9.761, 7.139], [3.665, 5.343, 9.888], [6.623, 9.384, 8.564], [3.448, 2.837, 9.309], [7.683, 5.137, 8.97], [4.991, 10.084, 12.548], [4.848, 4.446, 7.692], [6.923, 8.059, 6.214], [3.56, 4.6, 5.439], [10.244, 6.404, 9.786], [5.001, 4.363, 12.035], [0.083, 6.417, 8.203], [1.69, 9.931, 9.686], [8.781, 2.547, 8.164], [7.585, 8.256, 10.948], [2.6, 4.425, 12.263], [6.788, 9.658, 15.013], [3.604, 9.269, 12.718], [0.452, 0.403, 6.036], [0.093, 3.714, 12.572], [10.4, 6.648, 6.593], [6.131, 1.59, 6.717], [0.813, 5.667, 10.81], [9.49, 9.622, 12.209], [1.228, 3.154, 5.642], [1.002, 4.934, 12.252], [7.602, 1.926, 7.276], [0.953, 1.858, 6.603], [10.06, 7.926, 10.281], [5.069, 4.354, 6.085], [8.81, 5.698, 9.996], [5.431, 9.805, 10.993], [6.902, 2.53, 11.606], [2.431, 1.623, 7.212], [10.278, 2.245, 7.657], [0.004, 0.355, 12.168], [8.168, 1.685, 11.039], [3.51, 1.493, 8.404], [5.62, 2.829, 5.765], [5.017, 1.381, 7.87], [9.105, 8.21, 11.582], [6.613, 4.127, 11.54], [8.871, 6.285, 6.107], [3.74, 5.316, 11.485], [0.903, 0.307, 10.808], [7.275, 6.494, 6.448], [9.52, 7.204, 12.78], [2.688, 8.198, 11.929], [2.263, 4.556, 7.703], [8.531, 4.134, 8.032], [7.726, 0.283, 10.441], [10.399, 9.663, 6.969], [6.222, 5.468, 5.693], [3.064, 0.186, 9.214], [1.298, 8.046, 12.677], [7.186, 9.444, 7.029], [6.354, 6.469, 14.766], [3.876, 10.223, 23.549], [5.898, 3.39, 14.682], [9.25, 2.743, 19.46], [9.113, 2.576, 21.547], [7.373, 7.783, 23.503], [7.378, 10.225, 23.552], [5.624, 3.824, 23.131], [4.304, 2.905, 13.695], [7.375, 1.165, 22.026], [7.271, 6.552, 19.94], [8.26, 10.164, 18.181], [3.874, 2.53, 23.498], [7.916, 5.653, 18.218], [3.879, 6.41, 22.025], [9.126, 0.046, 21.738], [8.08, 8.832, 15.461], [3.873, 4.973, 23.557], [0.871, 5.898, 13.648], [2.119, 2.57, 21.546], [0.379, 4.97, 23.561], [9.121, 7.824, 21.546], [5.628, 0.047, 21.734], [4.648, 1.135, 12.948], [0.248, 7.952, 14.8], [1.558, 5.427, 18.01], [1.396, 0.186, 18.236], [7.349, 1.139, 19.832], [9.442, 5.632, 15.018], [5.628, 9.075, 23.124], [5.622, 2.573, 21.543], [2.236, 7.777, 19.245], [7.374, 4.974, 23.561], [5.734, 2.683, 19.362], [7.52, 4.904, 12.556], [0.369, 2.528, 23.502], [9.123, 3.824, 23.136], [5.597, 7.601, 19.411], [5.627, 5.294, 21.741], [3.912, 1.555, 19.664], [7.376, 6.413, 22.031], [3.888, 6.675, 19.919], [5.477, 9.301, 15.994], [2.129, 9.072, 23.124], [0.38, 6.407, 22.029], [7.136, 2.475, 16.084], [0.832, 4.232, 15.409], [2.135, 7.819, 21.539], [7.368, 2.531, 23.504], [3.883, 7.78, 23.497], [9.127, 5.298, 21.749], [4.624, 10.226, 17.563], [3.875, 1.161, 22.024], [9.819, 8.43, 16.406], [2.534, 9.696, 19.483], [0.944, 8.655, 17.828], [0.1, 1.256, 19.635], [0.384, 7.778, 23.496], [5.82, 1.578, 17.65], [2.127, 5.292, 21.739], [9.126, 9.076, 23.129], [10.14, 0.127, 16.859], [6.184, 6.622, 17.745], [0.377, 10.219, 23.555], [7.602, 5.045, 14.557], [2.505, 4.122, 16.675], [4.081, 3.632, 18.574], [2.124, 0.044, 21.735], [0.375, 1.16, 22.028], [2.125, 3.823, 23.131], [2.909, 0.263, 16.952], [5.628, 7.822, 21.539], [3.064, 2.829, 15.141], [2.108, 2.42, 18.189], [10.442, 2.484, 14.188], [7.25, 10.474, 19.064], [3.263, 2.531, 18.878], [0.184, 5.264, 14.768], [8.75, 1.938, 17.58], [9.979, 4.541, 18.922], [4.959, 7.051, 16.113], [0.287, 7.466, 13.483], [7.092, 0.701, 15.29], [4.1, 8.274, 17.985], [6.152, 9.645, 19.104], [8.538, 2.994, 14.804], [9.172, 6.928, 17.486], [0.554, 5.474, 18.905], [9.06, 0.592, 17.529], [7.412, 3.764, 19.312], [0.605, 6.49, 19.832], [3.579, 5.525, 16.045]]}, "structure_after_r2SCAN": {"cell_angstrom": [10.5, 10.5, 29.0], "elements": "O O O O O O Si O O O O Si O Si O O O O O O Si Si O O O Si O O Si Si O O Si O O O Si Si O O O Si O Si O Si O O O O O Si Si Si O O Si Si O Si O Si O Si O O O Si O O O Si O O O Hf O O O Hf Hf Hf O O O Hf Hf O O O O O O O O O O O Hf O O Hf O Hf O Hf O O Hf Hf O O Hf O O Hf Hf Hf O O O O O Hf Hf Hf O O O O O O Hf O O O Hf Hf O O Hf Hf O O O O Lu B B B O O Lu B O O O O O B B O O O", "tags": "10001101011011010100010001101011110100110100101110011000110110110010001012112222121121221212222111111221211221212112211222212111121221121112221211111111111111111111", "positions_angstrom": [[6.957, 4.487, 16.38], [0.661, 9.747, 8.415], [6.392, 0.08, 6.15], [7.056, 6.276, 8.04], [9.218, 1.524, 12.128], [6.512, 4.486, 9.87], [3.548, 4.322, 8.661], [0.661, 0.704, 13.48], [1.014, 5.761, 5.792], [2.234, 8.569, 10.327], [5.941, 9.645, 13.329], [2.032, 4.522, 6.091], [3.546, 6.871, 11.946], [6.686, 9.489, 10.186], [0.21, 8.219, 6.297], [8.765, 2.336, 9.741], [8.786, 9.761, 7.139], [3.577, 5.401, 9.84], [6.623, 9.384, 8.564], [3.448, 2.837, 9.309], [7.683, 5.137, 8.97], [4.746, 10.169, 12.374], [4.848, 4.446, 7.692], [6.923, 8.059, 6.214], [3.56, 4.6, 5.439], [10.199, 6.418, 9.772], [4.89, 4.371, 11.89], [0.083, 6.417, 8.203], [1.67, 9.95, 9.674], [8.781, 2.547, 8.164], [7.446, 8.247, 10.928], [2.529, 4.485, 12.246], [6.454, 9.719, 14.872], [3.393, 9.322, 12.642], [0.452, 0.403, 6.036], [0.094, 3.605, 12.494], [10.4, 6.648, 6.593], [6.131, 1.59, 6.717], [0.757, 5.68, 10.802], [9.418, 9.608, 12.133], [1.228, 3.154, 5.642], [0.89, 4.908, 12.229], [7.602, 1.926, 7.276], [0.953, 1.858, 6.603], [9.948, 7.946, 10.207], [5.069, 4.354, 6.085], [8.782, 5.689, 10.008], [5.242, 9.795, 10.855], [6.786, 2.51, 11.544], [2.431, 1.623, 7.212], [10.278, 2.245, 7.657], [-0.073, 0.343, 12.132], [8.062, 1.67, 11.017], [3.51, 1.493, 8.404], [5.62, 2.829, 5.765], [5.017, 1.381, 7.87], [8.98, 8.216, 11.502], [6.49, 4.097, 11.437], [8.871, 6.285, 6.107], [3.666, 5.375, 11.432], [0.875, 0.319, 10.8], [7.275, 6.494, 6.448], [9.373, 7.184, 12.669], [2.553, 8.187, 11.877], [2.263, 4.556, 7.703], [8.531, 4.134, 8.032], [7.595, 0.266, 10.471], [10.399, 9.663, 6.969], [6.222, 5.468, 5.693], [3.064, 0.186, 9.214], [1.18, 7.954, 12.614], [7.186, 9.444, 7.029], [5.942, 6.48, 14.387], [3.338, 10.248, 23.153], [5.498, 3.396, 14.397], [8.791, 2.814, 19.097], [8.575, 2.601, 21.151], [6.835, 7.808, 23.107], [6.84, 10.251, 23.156], [5.086, 3.849, 22.735], [3.88, 2.955, 13.451], [6.837, 1.19, 21.63], [6.725, 6.578, 19.572], [7.773, 10.201, 17.831], [3.336, 2.555, 23.102], [7.447, 5.707, 17.904], [3.341, 6.435, 21.63], [8.588, 0.071, 21.342], [7.666, 8.743, 15.242], [3.335, 4.998, 23.161], [0.626, 5.852, 13.606], [1.581, 2.595, 21.15], [-0.159, 4.995, 23.165], [8.583, 7.849, 21.15], [5.09, 0.072, 21.338], [4.336, 1.218, 12.662], [0.032, 7.981, 14.681], [1.141, 5.601, 17.674], [0.916, 0.262, 17.932], [6.798, 1.171, 19.445], [9.13, 5.73, 14.903], [5.09, 9.1, 22.728], [5.084, 2.598, 21.147], [1.766, 7.79, 18.892], [6.836, 5.0, 23.165], [5.267, 2.721, 18.981], [7.411, 4.929, 12.386], [-0.169, 2.553, 23.106], [8.585, 3.85, 22.74], [5.09, 7.624, 19.002], [5.089, 5.319, 21.346], [3.432, 1.592, 19.261], [6.838, 6.438, 21.635], [3.389, 6.679, 19.527], [5.084, 9.458, 15.777], [1.591, 9.097, 22.728], [-0.158, 6.432, 21.633], [6.718, 2.521, 15.76], [0.399, 4.191, 15.33], [1.597, 7.844, 21.143], [6.83, 2.557, 23.108], [3.345, 7.806, 23.101], [8.589, 5.323, 21.353], [3.979, 10.261, 17.352], [3.337, 1.186, 21.628], [9.412, 8.446, 16.174], [2.299, 9.766, 18.99], [0.417, 8.755, 17.644], [-0.394, 1.289, 19.312], [-0.154, 7.803, 23.1], [5.318, 1.626, 17.278], [1.589, 5.317, 21.343], [8.588, 9.102, 22.733], [9.676, 0.183, 16.529], [5.752, 6.692, 17.339], [-0.161, 10.244, 23.159], [7.306, 5.145, 14.363], [2.184, 4.215, 16.437], [3.568, 3.68, 18.187], [1.586, 0.069, 21.339], [-0.163, 1.185, 21.632], [1.587, 3.849, 22.736], [2.348, 0.344, 16.559], [5.09, 7.848, 21.143], [2.688, 2.889, 14.934], [1.574, 2.468, 17.89], [10.124, 2.422, 14.133], [6.73, 10.503, 18.675], [2.752, 2.573, 18.524], [-0.157, 5.258, 14.684], [8.299, 1.983, 17.268], [9.565, 4.575, 18.533], [4.537, 7.176, 15.692], [0.114, 7.439, 13.399], [6.992, 0.699, 15.131], [3.588, 8.23, 17.543], [5.65, 9.656, 18.739], [8.171, 3.092, 14.536], [8.751, 6.977, 17.278], [0.082, 5.561, 18.527], [8.568, 0.63, 17.178], [6.942, 3.812, 18.972], [0.084, 6.552, 19.474], [3.171, 5.617, 15.68]]}, "run_times": ["melt and quench of 2 cells with the learned potential PET-MAD, 64 runs (164 atoms): 1,990 to 3,538 s each on 4 vCPUs (AMD EPYC, Intel Xeon).", "r²SCAN relaxation, 128 runs (164 atoms): 103 to 1,039 s each on 16 vCPUs (AMD EPYC, Intel Xeon).", "HSE06 single point, 4 runs (164 atoms): 439 to 869 s each on 16 vCPUs (AMD EPYC, Intel Xeon)."]}